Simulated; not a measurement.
{"material": "bilayer TaFeTe₃", "family": "van der Waals bilayers", "design": {"layer": "TaFeTe3"}, "joint": "bilayer TaFeTe₃", "method": "Two layers in vacuum, at 0 K, with their atoms and lattice relaxed in r²SCAN+rVV10 (PAW, 500 eV, and 700 eV for the lattice). They are also pressed up to 1.2 Å closer and relaxed again, and the lower minimum is kept. Stiffnesses are those between the layers' centres of mass, with each plane of atoms free to move as a whole, and that for shear is the mean of two directions. The parted layers keep the joint's lattice. Where a crystal has two unlike gaps that alternate, only one is calculated. What is given for one layer is the bottom one's, and the top one may differ. A gap under 0.05 eV is given as 0. None is given unless r²SCAN+rVV10's runs agree in each atom's moment and in the direct gap at the zone's centre, and HSE06 keeps the atoms' spins. The starting order of the spins was picked from collinear starts in one layer, in its own cell and three cells of twice the area, by single points in r²SCAN+rVV10. It needn't be the lowest, or the real crystal's. Another order replaces parallel spins, and a larger cell the layer's own, only if it is over 10 meV lower for each magnetic atom. No other spin state of the atoms, noncollinear order, order between the layers, stacking or charge-density wave is sought. The band gaps weren't checked against measurements.", "check_against_measurements": {"summary": "Against the shear modes of few-layer graphene, hBN and 18 stacks of chalcogenides, measured by Raman scattering or pump and probe, the mean shear stiffness was 38% off in a change between two of them, and it met the check's bar only without Bi₂Te₃ (Zhao et al., 2014), which had been set aside beforehand. It was too low in every case, and by 26 to 62% in the tellurides, among them MnBi₂Te₄ (Bartram et al., 2022), the only magnet or ternary, and one crystal's softer direction was threefold off (Froehlicher et al., 2017). Against breathing modes the normal stiffness was too low in 17 of 20 crystals, and most of its error is from Bi₂Te₃ and MnBi₂Te₄, whose measurements others contradict. The gap was 0.15 Å wider on average than 26 bulk crystals' (Crystallography Open Database), or 0.08 Å without the four whose outermost atoms are pnictogens. The work of separation missed its bar, and at 0.19 J/m² off in a change did no better than predicting none.", "properties": {"shear stiffness": {"bar": "met", "least_change_taken_as_resolved": "40%"}, "normal stiffness": {"bar": "missed, with an error in a change of 76% on all 20 crystals, against a bar of 28%, and 104% for predicting no change", "least_change_taken_as_resolved": "80%"}, "gap between the layers": {"bar": "missed, with an error in a change of 0.33 Å, against a bar of 0.15, and 0.64 for predicting no change", "least_change_taken_as_resolved": "0.35 Å"}}, "failed": {"work of separation": "an error in a change of 0.19 J/m², against a bar of 0.10 and 0.19 for predicting no change"}}, "caution": "Some of these results are doubtful; see the notes after them.", "start": "The layers began as they lie in a library's structure of the crystal, which a learned potential had relaxed, or had left as listed if it hardly moved it. Their gap began at 3.08 Å. Once relaxed, they were pressed 1.2 Å closer and relaxed again, which led to the same energy, within 0.002 J/m².", "spins": "Each layer of the joint began with 1 of its 2 magnetic atoms reversed. In the relaxed bilayer the magnetic atoms' moments, by Hirshfeld's division, have sizes of 2.73 μB on Fe. The cell's net moment is 0.00 μB.", "k_mesh": [15, 6], "values": {"normal_stiffness_GPa_per_nm": 47.6, "breathing_mode_per_cm": 22.3, "breathing_mode_share_of_rigid_motion": 0.99, "shear_stiffness_GPa_per_nm": 20.7, "shear_modes_per_cm": [14.3, 15.0], "gap_between_outermost_nuclei_angstrom": 2.465, "nearest_atoms": "Te–Te", "nearest_distance_angstrom": 3.82, "work_of_separation_J_per_m2": 0.319, "rigid_pull_angstrom_and_J_per_m2": [[-0.361, 0.0457], [-0.181, 0.0097], [-0.001, 0.0], [0.179, 0.0069], [0.359, 0.0238], [0.539, 0.046], [0.719, 0.0704], [0.899, 0.0951], [1.079, 0.1188]], "one_layer_as_it_lies_in_the_joint": {"method": "HSE06 without spin–orbit coupling", "band_gap_eV": 0.42}, "bilayer": {"method": "HSE06 without spin–orbit coupling", "band_gap_eV": 0.43}}, "structure_before_relaxing": {"lattice_angstrom": [[3.5553, 0.0, 0.0], [0.0, 10.4947, 0.0], [0.0, 0.0, 27.0]], "symbols": ["Ta", "Te", "Fe", "Te", "Te", "Te", "Fe", "Te", "Ta", "Te", "Ta", "Te", "Fe", "Te", "Te", "Te", "Fe", "Te", "Ta", "Te"], "positions_angstrom": [[0.889, 7.293, 9.512], [0.889, 9.321, 11.43], [2.666, 9.524, 9.559], [2.666, 7.917, 7.503], [0.889, 4.644, 8.219], [2.666, 5.85, 11.242], [0.889, 0.971, 9.902], [2.666, 1.173, 8.031], [2.666, 3.201, 9.949], [0.889, 2.578, 11.958], [0.889, 10.356, 17.051], [0.889, 1.889, 18.969], [2.666, 2.091, 17.098], [2.666, 0.484, 15.042], [0.889, 7.706, 15.758], [2.666, 8.913, 18.781], [0.889, 4.033, 17.441], [2.666, 4.235, 15.57], [2.666, 6.263, 17.488], [0.889, 5.64, 19.497]], "layer": [0, 0, 0, 0, 0, 0, 0, 0, 0, 0, 1, 1, 1, 1, 1, 1, 1, 1, 1, 1], "starting_moments_muB": [0.0, 0.0, 3.5, 0.0, 0.0, 0.0, -3.5, 0.0, 0.0, 0.0, 0.0, 0.0, 3.5, 0.0, 0.0, 0.0, -3.5, 0.0, 0.0, 0.0]}, "structure": {"lattice_angstrom": [[3.683, 0.0, 0.0], [0.0, 10.4173, 0.0], [0.0, 0.0, 25.92]], "symbols": ["Ta", "Te", "Fe", "Te", "Te", "Te", "Fe", "Te", "Ta", "Te", "Ta", "Te", "Fe", "Te", "Te", "Te", "Fe", "Te", "Ta", "Te"], "positions_angstrom": [[0.921, 7.143, 9.185], [0.921, 9.243, 11.057], [2.762, 9.267, 9.221], [2.762, 7.717, 7.192], [0.921, 4.521, 7.995], [2.762, 5.853, 10.945], [0.921, 1.1, 9.701], [2.762, 1.123, 7.866], [2.762, 3.225, 9.747], [0.921, 2.652, 11.728], [0.921, 10.232, 16.174], [0.921, 1.917, 18.055], [2.762, 1.94, 16.22], [2.762, 0.388, 14.193], [0.921, 7.604, 14.976], [2.762, 8.936, 17.926], [0.921, 4.19, 16.7], [2.762, 4.214, 14.864], [2.762, 6.314, 16.736], [0.921, 5.74, 18.729]], "layer": [0, 0, 0, 0, 0, 0, 0, 0, 0, 0, 1, 1, 1, 1, 1, 1, 1, 1, 1, 1], "moments_muB": [-0.41, 0.02, 2.73, 0.01, -0.01, 0.01, -2.73, -0.02, 0.41, 0.0, -0.41, 0.02, 2.73, 0.0, -0.01, 0.01, -2.73, -0.02, 0.41, -0.01]}, "notes_on_the_results": {"warnings": ["The band gaps are those of this static order of the spins, and the bilayer's can depend strongly on the order between its layers. r²SCAN and HSE06 can give ordered moments, and with them a gap, to a crystal that is really a metal. Here r²SCAN+rVV10 itself has a gap of only 0.06 eV, and HSE06 opens the rest."]}, "run_times": ["r²SCAN+rVV10 relaxation of the lattice in the DFT code, 2 runs (20 atoms): 457 to 878 s each on 32 vCPUs (Intel Xeon).", "r²SCAN+rVV10 relaxation, 3 runs (10 to 20 atoms): 79 to 131 s each on 32 vCPUs (AMD EPYC, Intel Xeon).", "r²SCAN+rVV10 single points, 102 runs (20 atoms): 26 to 233 s each on 32 vCPUs (AMD EPYC, Intel Xeon).", "r²SCAN+rVV10 and HSE06 band edges (10 atoms): 711 s on 16 vCPUs (Intel Xeon).", "r²SCAN+rVV10 and HSE06 band edges (20 atoms): 749 s on 32 vCPUs (Intel Xeon)."]}